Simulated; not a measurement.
{"material": "amorphous Ge₂₆Te₅₀Se₂₄", "nominal_atomic_percent": {"Ge": 26.0, "Se": 24.0, "Te": 50.0}, "how_its_cells_were_made": "A learned potential (a NEP) cooled 6 melts of about 100 atoms (starting temperature 1200 K) at 0.7 K/ps, under 0.3 GPa, and another, PET-MAD, annealed them. VASP, in r²SCAN+rVV10 without spin, then relaxed each glass's atoms and volume at 0 K. The melts were cooled under a load, which was chosen to bring six trial glasses near their measured densities. So fast a quench leaves more disorder than a real glass has, and the composition may really crystallise or unmix.", "cell": "Number 5 of 6. One cell's values scatter about the glass's.", "atoms_in_the_cell": {"Ge": 26, "Se": 24, "Te": 50}, "structure": {"method": "A learned potential's quench, last relaxed in r²SCAN+rVV10 by our DFT code.", "cubic_cell_side_angstrom": 15.07, "positions_angstrom": {"Ge": [[3.93, 2.5, 8.82], [13.66, 1.09, 12.98], [5.8, 6.09, 14.3], [3.62, 1.71, 4.79], [1.64, 11.53, 2.2], [14.18, 9.96, 7.89], [10.63, 12.7, 2.23], [11.0, 4.1, 15.02], [1.21, 13.5, 14.09], [6.17, 0.94, 11.41], [5.33, 4.81, 2.9], [2.08, 4.97, 3.81], [12.68, 9.55, 3.13], [14.38, 3.71, 0.54], [0.55, 7.67, 1.71], [6.25, 9.87, 9.86], [1.7, 0.48, 0.34], [4.83, 13.79, 14.37], [11.3, 1.75, 10.39], [9.01, 3.2, 12.17], [11.79, 3.56, 3.24], [8.69, 8.49, 12.36], [11.11, 8.74, 6.49], [2.98, 7.13, 13.83], [5.52, 13.27, 3.21], [9.95, 10.9, 14.74]], "Se": [[4.64, 7.9, 0.27], [1.54, 2.88, 4.83], [11.74, 5.46, 1.77], [7.88, 9.94, 14.1], [13.52, 8.63, 1.14], [11.39, 6.94, 8.09], [15.05, 10.53, 10.0], [0.61, 11.43, 0.01], [0.77, 6.63, 14.62], [12.86, 12.78, 1.56], [3.17, 13.16, 12.8], [3.24, 4.61, 1.8], [3.92, 5.02, 13.25], [6.71, 2.91, 12.67], [5.59, 3.01, 4.49], [9.39, 5.13, 13.61], [2.15, 9.11, 2.62], [10.01, 3.78, 10.06], [15.03, 5.93, 3.26], [3.12, 6.34, 5.41], [9.39, 13.16, 0.25], [12.54, 7.84, 4.81], [14.58, 13.79, 12.49], [12.89, 4.02, 13.64]], "Te": [[8.89, 4.87, 5.85], [7.39, 1.1, 9.13], [13.05, 14.85, 5.62], [0.51, 9.9, 5.72], [7.46, 15.04, 3.06], [5.52, 7.99, 8.22], [8.75, 6.93, 4.0], [11.76, 2.01, 6.67], [0.51, 0.0, 6.71], [11.82, 10.95, 7.61], [5.6, 12.22, 8.94], [12.82, 1.48, 1.76], [10.32, 1.03, 12.69], [8.89, 13.48, 9.82], [9.58, 13.86, 4.31], [11.11, 7.8, 13.06], [2.62, 8.89, 11.91], [0.39, 0.38, 2.55], [2.15, 6.11, 9.86], [1.78, 3.87, 8.25], [10.2, 10.02, 2.27], [6.92, 13.91, 12.81], [3.61, 1.0, 10.95], [4.3, 1.02, 0.36], [8.64, 9.01, 5.79], [14.7, 6.55, 10.81], [13.82, 2.23, 10.45], [0.92, 2.36, 13.79], [13.11, 4.07, 5.39], [11.18, 14.68, 8.88], [3.32, 11.2, 5.58], [11.85, 10.48, 13.07], [0.3, 14.5, 9.45], [9.22, 3.1, 3.65], [6.11, 11.31, 4.89], [1.82, 12.17, 9.36], [6.2, 3.69, 8.78], [5.36, 7.01, 4.3], [8.85, 9.65, 10.06], [3.93, 0.55, 7.08], [9.93, 1.87, 0.85], [7.2, 4.79, 1.06], [13.91, 7.18, 8.15], [4.96, 10.28, 12.1], [3.17, 9.19, 7.62], [7.74, 12.53, 7.25], [5.11, 11.84, 1.04], [3.14, 14.36, 3.62], [14.07, 11.73, 3.74], [6.91, 6.66, 11.97]]}}, "density": {"method": "The volume that VASP's r²SCAN+rVV10 gave after the learned potential's quench.", "known_error": "It was about 4% under the measured density in 32 chalcogenide glasses and films.", "g_per_cm3": 4.93}, "thermal_conductivity": {"method": "Calculated by the harmonic theory of Allen and Feldman, in r²SCAN+rVV10 without spin, by our plane-wave PAW DFT code. That relaxed the cell's atoms again at its volume, to 0.003 eV/Å, and found its force constants by perturbation theory, at 300 eV and Γ. They were interpolated to 4×4×4 wavevectors, with the long-ranged forces of the Born charges. A mode's diffusivity sums its couplings to the others by the heat flux, and we gave that sum's delta function a Gaussian's standard deviation of 0.31 meV, which is four spacings of the lower half of the modes. The modes have Bose–Einstein statistics, and the structure is frozen at every temperature. Anharmonicity, the long free paths of sound waves, any electrons' heat and a film's interfaces are left out.", "known_error": "It usually reads low, and it failed its check on changes. For about 35 chalcogenide glasses and films at room temperature, it gave a median of about 0.75 of the measured value, and 0.6 to 1.15 for eight in ten. Most bulk selenides read about 0.7, as did Ge₂Sb₂Te₅, the best-measured film, while one laboratory's films and two Te-rich glasses mostly read high. It followed the changes among bulk Ge–Ga–Se glasses, but among like tellurides it did worse than assuming none. Other temperatures are unchecked, and many such glasses soften or crystallise below 600 K.", "at_300_k_w_per_m_k": 0.115, "along_x_y_and_z_at_300_k_w_per_m_k": [0.133, 0.0981, 0.115], "by_temperature_w_per_m_k": {"100 K": 0.108, "150 K": 0.112, "200 K": 0.114, "250 K": 0.115, "300 K": 0.115, "400 K": 0.116, "500 K": 0.116, "600 K": 0.116}}, "dielectric_response": {"method": "Perturbation theory in r²SCAN+rVV10 by our DFT code, on one shifted k-point, with the ions' part from the harmonic modes at Γ. One soft mode can dominate that part in a cell.", "known_error": "These weren't checked against measurements, and defect levels in a quenched cell's gap can inflate them. In 99 chalcogenide cells the electronic constant was a median 6% above that of a method in VASP, and the static one 9%. In this cell, the program warned that the k-points may be too few for this response.", "electronic_dielectric_constant": 11.5, "static_dielectric_constant": 20.0, "mean_born_charges_e": {"Ge": 2.26, "Se": -1.53, "Te": -0.44}}, "run_times": ["r²SCAN+rVV10 relaxation, perturbation theory with a field and Allen–Feldman sums in our DFT code (100 atoms): 3,344 s on 16 vCPUs (AMD EPYC)."]}